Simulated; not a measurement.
{"formula": "Au2GeBr6", "space_group": "C2/c", "property": "Bader charges", "method": {"name": "r²SCAN+rVV10, with Bader's analysis of the density", "program": "our DFT code", "known_error": "In our tests on over 100 crystals, our DFT code's and VASP's mean charges of an element differed by 0.01 e in the median, and by about 0.3 e at most, in perchlorates, where our DFT code's match a calculation with all the electrons."}, "notes": ["Sites are numbered by element in the order of the structure's list, and are given only where an element's atoms differ by 0.05 e or more.", "A Bader charge is not an oxidation state: in a salt it's usually smaller, and in an alloy it also counts how the atoms share the space.", "Our own script averages the atoms' charges, and gives any maximum of the density on a bond between two like atoms of a non-metal or metalloid to those atoms.", "The values leave out spin–orbit coupling.", "The remaining notes are on the crystal's structure and ground state.", "In our tests on compounds of Rh, Ir, Pd, Pt or Au with oxygen or a halogen, the gap in r²SCAN+rVV10 was typically 30 to 50% narrower than HSE06's, which may itself be too wide."], "values": {"mean_charges_e": {"Au": 0.21, "Ge": 1.53, "Br": -0.33}, "charges_of_unlike_sites_e": {"Br1": -0.39, "Br2": -0.38, "Br3": -0.21}, "mean_basin_volumes_Å3": {"Au": 25.1, "Ge": 13.2, "Br": 38.0}}, "structure": {"cell": {"a": 11.796, "b": 19.686, "c": 5.698, "beta": 94.36}, "sites": [["Au", "8f", 0.1264, 0, 0.267], ["Ge", "4e", 0, 0.6425, 0.25], ["Br", "8f", 0.1064, 0.2888, 0.5303], ["Br", "8f", 0.1187, 0.4243, 0.9876], ["Br", "8f", 0.1316, 0.102, 0.518]], "relaxed_in": "r²SCAN+rVV10", "starting_structure": "a calculated one from the Alexandria database"}, "ground_state": {"method": "r²SCAN+rVV10", "program": "our DFT code", "energy_above_hull_meV_per_atom": 61, "magnetic_order": "none"}, "notes_on_the_results": {"notes": ["The basins leave out 12% of the cell, where the density is under 0.001 electrons per bohr³."]}, "run_times": {"this_property": ["Our DFT code, r²SCAN+rVV10 single point with Bader charges (18 atoms, 64 k-points): 24 s on 16 vCPUs (Intel Xeon)."]}}